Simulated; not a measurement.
{"formula": "K(HF)(H2PO4)", "space_group": "P2_1/c", "property": "electric field gradients and quadrupole couplings", "method": {"name": "r²SCAN", "program": "dft", "known_error": "In our tests on 74 crystals, 83 quadrupole couplings of various elements lay typically 10% from the measured ones, and within 25% four times in five, though small ones can be far off."}, "notes": ["The gradients are for atoms at rest. Vzz is the tensor's principal value of largest size. A coupling is the size of eQVzz/h, for the isotope's tabulated quadrupole moment Q (Stone, IAEA, INDC(NDS)-0833, 2021). A site's number counts its element's sites in the structure's order.", "Our tests had no ²H. Where water or a CH₃, NH₃ or NH₄ group turns, a measured coupling is an average, and can be far smaller.", "The remaining notes are on the crystal's structure and ground state.", "The gap in r²SCAN is typically 20 to 30% too narrow, by our tests."], "values": {"sites": {"K": {"Vzz_1e21_V_per_m2": 0.95, "asymmetry": 0.5, "Vzz_axis": "at 78° to its shortest bond (to F)", "isotope": "39K", "quadrupole_coupling_size_MHz": 1.39, "highest_NQR_line_MHz": 0.721}, "H1": {"Vzz_1e21_V_per_m2": 1.66, "asymmetry": 0.06, "isotope": "2H", "quadrupole_coupling_size_MHz": 0.115, "highest_NQR_line_MHz": 0.088}, "H2": {"Vzz_1e21_V_per_m2": 2.17, "asymmetry": 0.12, "isotope": "2H", "quadrupole_coupling_size_MHz": 0.15, "highest_NQR_line_MHz": 0.117}, "H3": {"Vzz_1e21_V_per_m2": 2.56, "asymmetry": 0.15, "isotope": "2H", "quadrupole_coupling_size_MHz": 0.177, "highest_NQR_line_MHz": 0.139}, "P": {"Vzz_1e21_V_per_m2": -3.54, "asymmetry": 0.46}, "O1": {"Vzz_1e21_V_per_m2": 8.42, "asymmetry": 0.36, "isotope": "17O", "quadrupole_coupling_size_MHz": 5.21, "highest_NQR_line_MHz": 1.53}, "O2": {"Vzz_1e21_V_per_m2": 8.67, "asymmetry": 0.3, "isotope": "17O", "quadrupole_coupling_size_MHz": 5.36, "highest_NQR_line_MHz": 1.58}, "O3": {"Vzz_1e21_V_per_m2": 11.6, "asymmetry": 0.78, "isotope": "17O", "quadrupole_coupling_size_MHz": 7.17, "highest_NQR_line_MHz": 1.96}, "O4": {"Vzz_1e21_V_per_m2": 11.0, "asymmetry": 0.73, "isotope": "17O", "quadrupole_coupling_size_MHz": 6.79, "highest_NQR_line_MHz": 1.88}, "F": {"Vzz_1e21_V_per_m2": 15.9, "asymmetry": 0.04}}}, "structure": {"cell": {"a": 6.166, "b": 12.117, "c": 6.985, "beta": 115.51}, "sites": [["K", "4e", 0.1417, 0.1326, 0.386], ["H", "4e", 0.0264, 0.6139, 0.7045], ["H", "4e", 0.4558, 0.7075, 0.2823], ["H", "4e", 0.4711, 0.5192, 0.3106], ["P", "4e", 0.3496, 0.6407, 0.5927], ["O", "4e", 0.0995, 0.6671, 0.5687], ["O", "4e", 0.3667, 0.6208, 0.3856], ["O", "4e", 0.4456, 0.5366, 0.7411], ["O", "4e", 0.475, 0.2386, 0.7889], ["F", "4e", 0.0262, 0.0752, 0.6934]], "relaxed_in": "r²SCAN", "starting_structure": "a measured one from the Crystallography Open Database"}, "ground_state": {"method": "r²SCAN", "program": "dft", "energy_above_hull_meV_per_atom": 0, "magnetic_order": "none"}, "run_times": {"this_property": ["r²SCAN single point with electric field gradients (40 atoms, 108 k-points): 15 s on 16 vCPUs (AMD EPYC)."]}}